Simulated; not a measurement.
{"formula": "Sr2Cu2CoO2Se2", "space_group": "I4/mmm", "property": "relaxed structure and formation energy", "method": {"name": "r²SCAN", "program": "dft", "known_error": "On compounds other than oxides and halides in our tests, it missed measured formation enthalpies by 0.06 eV per atom and volumes by 1.6% on average. Its competing phases and elements may have used any of our builds. Put on one zero, their energies agreed within 0.13 meV per atom in nine of ten, but about one magnetic run in fifty ended in another state."}, "notes": ["A learned potential took the relaxation's first steps, and DFT finished it. No distortion of lower symmetry was looked for, except any that an order of spins or orbitals brings, so the crystal may be unstable against one.", "The hull is built from a list of measured and predicted phases of these elements, in the same method. Most of those were relaxed by a learned potential and then loosely by DFT, which in a few left the potential's cell as it was.", "In our tests the cohesive energies of 22 transition metals missed by 0.4 eV per atom on average, and a compound carries its elements' errors in proportion.", "Our list of phases has no other structure of this formula, so none was compared.", "Its gap is called direct or indirect in the zone of the magnetic cell, which is twice as large as the crystal's primitive cell and folds its bands.", "r²SCAN can choose the wrong magnetic order, or give one to a crystal that really has none."], "caution": "Some of these results are doubtful; see the notes after them.", "values": {"formation_energy_eV_per_atom": -1.519, "energy_above_hull_meV_per_atom": 36, "cohesive_energy_eV_per_atom": 4.5, "band_gap_eV": 1.29, "gap_is_direct": false, "least_direct_gap_eV": 1.33, "density_g_per_cm3": 6.13, "volume_Å3_per_atom": 16.6, "magnetic_order": "antiferromagnetic", "kind_of_order_is_decided_in_this_method": true, "net_moment_μB_per_formula_unit": 0.0, "dimensions_of_bonding": 3, "is_polar": false, "nearest_neighbours_Å": {"Co–O": 2.02, "Cu–Se": 2.51, "Sr–O": 2.59}, "neighbours": {"Sr": "4 O at 2.59 Å and 4 Se at 3.21 Å [SrO₄Se₄ square antiprism]", "Cu": "4 Se at 2.51 Å and 4 Cu at 2.85 Å [CuSe₄ tetrahedron]", "Co": "4 O at 2.02 Å and 2 Se at 3.11 Å [CoO₄Se₂ octahedron, uneven bonds]", "O": "2 Co at 2.02 Å (180° apart) and 4 Sr at 2.59 Å", "Se": "4 Cu at 2.51 Å, 1 Co at 3.11 Å and 4 Sr at 3.21 Å"}, "shortest_distances_of_other_pairs_Å": {"Sr–Sr": 3.24, "Sr–Co": 3.28, "Sr–Cu": 3.59}, "lowest_mixture_of_other_formulas": [{"formula": "SrCo2O4", "space_group": "Pmmn", "share_of_atoms": 0.389, "formation_energy_eV_per_atom": -1.894, "structure_is_by_analogy": true}, {"formula": "SrSe", "space_group": "Fm-3m", "share_of_atoms": 0.333, "formation_energy_eV_per_atom": -2.376, "structure_is_from": "the Materials Project"}, {"formula": "Cu3Se2", "space_group": "P-42_1m", "share_of_atoms": 0.139, "formation_energy_eV_per_atom": -0.191, "structure_is_from": "the Materials Project"}, {"formula": "Cu", "share_of_atoms": 0.139}], "energy_above_that_mixture_meV_per_atom": 36}, "measured": ["Measured at 298 K: a = 4.049 Å and c = 18.357 Å (Jin et al., Inorganic Chemistry, 2012; COD 4330455). The relaxed volume is 0.8% smaller. In the measured cell, the relaxed fractional coordinates put every atom within 0.02 Å of its measured place.", "Measured: volume 16.72 Å³/atom (298 K, diffraction)."], "structure": {"cell": {"a": 4.031, "c": 18.382}, "sites": [["Sr", "4e", 0, 0, 0.4119], ["Cu", "4d", 0, 0.5, 0.25], ["Co", "2a", 0, 0, 0], ["O", "4c", 0, 0.5, 0], ["Se", "4e", 0, 0, 0.1689]], "relaxed_in": "r²SCAN", "before_relaxation": {"source": "a measured one from the Crystallography Open Database", "space_group": "I4/mmm", "cell": {"a": 4.049, "c": 18.357}, "sites": [["Sr", "4e", 0, 0, 0.4119], ["Cu", "4d", 0, 0.5, 0.25], ["Co", "2a", 0, 0, 0], ["O", "4c", 0, 0.5, 0], ["Se", "4e", 0, 0, 0.1679]]}}, "notes_on_the_results": {"notes": ["Through its 4 O and 4 Se, Sr shares faces with 5 Sr and 4 Co, edges with 4 Cu, and corners with 8 Sr and 8 Cu. Through its 4 Se, Cu shares edges with 4 Sr and 4 Cu, and corners with 8 Sr, 4 Cu (Cu–Se–Cu 107°) and 4 Co. Through its 4 O and 2 Se, Co shares faces with 8 Sr, and corners with 8 Cu and 4 Co (Co–O–Co 180°).", "The formation energy is relative to fcc Sr (ferromagnetic in r²SCAN, unlike the real metal; the moments lower that metal by about 8 meV per Sr atom), fcc Cu, ferromagnetic fcc Co (lower in r²SCAN than its usual form), O₂ molecules and trigonal Se.", "The relaxed crystal is itself among the listed phases, and the Materials Project or the COD lists a sample in its space group.", "Without a U, the gap in r²SCAN of a compound with moments on an open d shell can be several times too narrow."]}, "run_times": {"relaxation_and_ground_state": ["r²SCAN single point, 6 runs (9 atoms): from 7 s (64 k-points, spin-polarised) to 22 s (576 k-points, spin-polarised) on 4 vCPUs (AMD EPYC), summing to 83 s.", "r²SCAN single point, 4 runs (18 atoms, spin-polarised): from 9 s (196 k-points, light settings) to 33 s (288 k-points, light settings) on 16 vCPUs (AMD EPYC), summing to 83 s.", "r²SCAN relaxation (9 atoms, 243 k-points, spin-polarised, 5 steps): 43 s on 4 vCPUs (Intel Xeon Platinum 8488C).", "r²SCAN relaxation (18 atoms, 128 k-points, spin-polarised, 5 steps): 35 s on 16 vCPUs (AMD EPYC).", "r²SCAN single point with band energies, 4 runs (18 atoms, 128 k-points, spin-polarised): from 61 s (bands at 4 k-points) to 97 s (bands at 63 k-points) on 16 vCPUs (AMD EPYC), summing to 5.0 min.", "Together these used 2.0 vCPU-hours."]}}